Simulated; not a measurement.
{"formula": "Ag2CrH2F8", "space_group": "C2/m", "property": "magnetocrystalline anisotropy and orbital moments", "method": {"name": "r²SCAN with spin–orbit coupling, by second variation with a local stand-in for r²SCAN's exchange–correlation kernel in the spins' response", "program": "dft", "known_error": "On 20 ferromagnetic metals in our tests, given their measured structures and orders, it had the measured easy direction for 15 and the anisotropy constant within a factor of two for 10, but another order can reverse its sign."}, "notes": ["The finest k-mesh has 2,352 points, with 91 empty bands and a smearing of 0.1 eV.", "An element's sites are numbered as they come in the structure.", "The remaining notes are on the crystal's structure and ground state.", "r²SCAN+U can choose the wrong magnetic order, or give one to a crystal that really has none."], "caution": "The crystal's structure or ground state is in some doubt; see the notes after the results.", "structure": {"cell": {"a": 7.362, "b": 8.231, "c": 5.485, "beta": 116.1}, "sites": [["Ag", "4g", 0, 0.2635, 0], ["Cr", "2c", 0, 0, 0.5], ["H", "4i", 0.3414, 0, 0.2829], ["F", "4i", 0.15, 0, 0.2929], ["F", "4i", 0.4582, 0, 0.2425], ["F", "8j", 0.1603, 0.1643, 0.7368]], "relaxed_in": "r²SCAN+U (U = 1 eV on Cr)", "starting_structure": "a calculated one, made by putting other elements into a structure from the Materials Project or the Crystallography Open Database and relaxing it with the learned potential PET-OMat"}, "values": {"anisotropy_constant_MJ_per_m3": null}, "ground_state": {"method": "r²SCAN+U", "program": "dft", "energy_above_hull_meV_per_atom": 5, "magnetic_order": "ferrimagnetic"}, "notes_on_the_results": {"notes": ["None of the figures below is given as a value, since it is an oxide or a halide that comes out as a metal, which is often false and then spoils the anisotropy.", "Spin–orbit coupling is added to the collinear state by second variation. In r²SCAN the spin moments within atomic spheres are Ag −0.22, Cr 2.13, F3 −0.03 μB. This calculation leaves out the U, so its moments and gap differ from the ground state's. The net spin moment gives μ₀M = 0.16 T.", "The easiest direction comes out as [0.79 0 1]. Spins along [2 0 −3] cost 0.77 meV per magnetic atom more, and along b, the hardest, 2.13. The barrier between the first two is K = 0.83 MJ/m³, to within about 0.06 from the k-points and their smearing.", "Orbital moments within atomic spheres, in second variation, with the spins along [0.79 0 1] and then along [2 0 −3], and positive where parallel to the atom's spin: Ag 0.079 and 0.075; Cr −0.020 and −0.023 μB.", "The remaining notes are on the crystal's structure and ground state.", "The ground state's Fermi level lies about 0.3 eV below a gap of about 3.2 eV, with 1 hole between them for every 13 atoms.", "The crystal comes out as a metal with its U, which suits insulators: a U favours moments, and an order of charges or orbitals that would open a gap can be missed."]}, "run_times": {"this_property": ["r²SCAN single point with force-theorem magnetic anisotropy, 2 runs (13 atoms, 294 k-points, spin-polarised): 64 s and 4.0 min (2,352-point k-mesh for the non-self-consistent bands) on 16 vCPUs (Intel Xeon).", "pymatgen, Ewald sums of magnetic dipoles: 1 s on 4 vCPUs (AMD EPYC).", "Together these used 81 vCPU-minutes."]}}